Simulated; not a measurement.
{"formula": "Ca2LaCu", "space_group": "P4mm", "property": "electric field gradients and quadrupole couplings", "method": {"name": "r²SCAN", "program": "dft", "known_error": "In our tests on 74 crystals, none a known magnet or with a U, 83 quadrupole couplings lay typically 10% from the measured ones, but small ones can be far off, and in four salts with nearly degenerate d orbitals Fe's Mössbauer splittings were mostly 1.6 to 3 times too large."}, "notes": ["The gradients are for atoms at rest. Vzz is the tensor's principal value of largest size. A coupling is the size of eQVzz/h, for the isotope's tabulated quadrupole moment Q (Stone, IAEA, INDC(NDS)-0833, 2021). A site's number counts its element's sites in the structure's order.", "The gradients are those of the magnetic state, whose order, uneven filling of the orbitals or slight distortion can give a site a gradient or an asymmetry that the structure's symmetry forbids. Where it makes a site's atoms differ, the largest is given. An NQR line leaves out the hyperfine field of that order, which would split it."], "caution": "Some of these results are doubtful; see the notes after them.", "values": {"sites": {"Ca1": {"Vzz_1e21_V_per_m2": 0.16, "asymmetry": 0.0, "isotope": "43Ca", "quadrupole_coupling_size_MHz": 0.163, "highest_NQR_line_MHz": 0.035}, "Ca2": {"Vzz_1e21_V_per_m2": -0.9, "asymmetry": 0.0, "isotope": "43Ca", "quadrupole_coupling_size_MHz": 0.889, "highest_NQR_line_MHz": 0.191}, "La": {"Vzz_1e21_V_per_m2": -4.8, "asymmetry": 0.0, "isotope": "139La", "quadrupole_coupling_size_MHz": 23.9, "highest_NQR_line_MHz": 5.13}, "Cu": {"Vzz_1e21_V_per_m2": 0.3, "asymmetry": 0.0, "Vzz_axis": "along c", "isotope": "63Cu", "quadrupole_coupling_size_MHz": 1.59, "highest_NQR_line_MHz": 0.794}}}, "structure": {"cell": {"a": 3.662, "c": 9.687}, "sites": [["Ca", "1a", 0, 0, 0], ["Ca", "1b", 0.5, 0.5, 0.3223], ["La", "1a", 0, 0, 0.6453], ["Cu", "1b", 0.5, 0.5, 0.8151]], "relaxed_in": "r²SCAN", "starting_structure": "a calculated one from the Alexandria database"}, "ground_state": {"method": "r²SCAN", "program": "dft", "energy_above_hull_meV_per_atom": 63, "magnetic_order": "ferromagnetic", "kind_of_order_is_decided_in_this_method": false}, "notes_on_the_results": {"notes": ["By Löwdin's projections, Cu's d orbitals hold 9.72 electrons, and dxy + dx²−y² − (dxz + dyz)/2 − dz² is −0.01, with z along the axis of Vzz. These counts move charge from anions to cations, so they compare only between sites with like neighbours, and to about 0.03 electron. A positive imbalance makes Vzz more positive, but uneven p orbitals, which aren't counted, often outweigh it.", "At Ca1, Ca2 and La, a coarser mesh of k-points may change the gradient by up to a quarter, or by 0.04 × 10²¹ V/m² where it is small.", "The remaining notes are on the crystal's structure and ground state.", "The magnetic order is undecided, since a rougher run with opposed spins, which are slight within the atomic spheres, ended near or below parallel spins and wasn't followed up. DFT often gives a metal weak moments that the real one lacks, so this one's may not be real."]}, "run_times": {"this_property": ["r²SCAN single point with electric field gradients, 2 runs (4 atoms, spin-polarised): 76 s (2,904 k-points) and 3.1 min (7,744 k-points) on 16 vCPUs (AMD EPYC).", "r²SCAN single point (4 atoms, 1,620 k-points, spin-polarised): 3.0 min on 4 vCPUs (AMD EPYC).", "Together these used 81 vCPU-minutes."]}}